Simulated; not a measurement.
{"formula": "Rb2K2SI2", "space_group": "I4/mmm", "property": "band gap", "method": {"name": "HSE06, without phonons or spin–orbit coupling, but for the values that name the coupling", "program": "dft", "known_error": "In our tests on 150 semiconductors to which it gave 1 to 4 eV, HSE06 missed the measured gap by 0.3 eV on average, and was up to about 1 eV too narrow in ionic ones."}, "notes": ["The change that spin–orbit coupling makes to the gap is from HSE06 made self-consistent with it."], "values": {"band_gap_eV": 2.4, "gap_type": "direct", "valence_top_at": "Γ", "conduction_bottom_at": "Γ", "least_direct_gap_eV": 2.4, "band_gap_with_spin_orbit_eV": 2.37, "least_direct_gap_with_spin_orbit_eV": 2.37}, "structure": {"cell": {"a": 5.845, "c": 18.676}, "sites": [["Rb", "4e", 0, 0, 0.1668], ["K", "4c", 0, 0.5, 0], ["S", "2a", 0, 0, 0], ["I", "4e", 0, 0, 0.3623]], "relaxed_in": "r²SCAN+rVV10", "starting_structure": "a calculated one from the Alexandria database"}, "ground_state": {"method": "r²SCAN+rVV10", "program": "dft", "energy_above_hull_meV_per_atom": 78, "band_gap_eV": 1.79, "band_gap_with_spin_orbit_eV": 1.76, "magnetic_order": "none"}, "run_times": {"this_property": ["HSE06 single point with band energies (7 atoms, 32 k-points, bands at 1 k-point): 6 s on 16 vCPUs (AMD EPYC).", "HSE06 single point (7 atoms, 16 k-points): 6 s on 16 vCPUs (Intel Xeon).", "HSE06+SOC single point (7 atoms, 16 k-points): 28 s on 16 vCPUs (Intel Xeon).", "Together these used 11 vCPU-minutes."]}}